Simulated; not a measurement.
{"series": "Grain boundaries in Ta (bcc): symmetric tilt about [1-10]", "what_changes": "the tilt angle, which is 0° on (001)", "about": "These values are gathered from the members' own records, and the series may have further members that aren't given here. A pair of members is compared in the methods that have both. The methods disagree on it if two put it in opposite orders, each by more than any stated margin, and it's otherwise too close to tell if one is within that margin. Signs are counted likewise. A percentage is null where the mean size is within the margin. Agreement between methods doesn't show that they're right.", "quantities": [{"quantity": "the boundary's energy, in J/m²", "methods_and_checks": ["DFT at 0 K in the DFT code, on the lowest form that a search with potentials found, but for any that was set aside. r²SCAN relaxed it, and PBEsol and RPBE are single points, scaled to their own bulk volumes. The parted faces keep the boundary's repeat, with no larger reconstruction, and may keep part of the boundary. This sort missed its lab check, of clean boundaries in metals. The median of three of our higher-energy boundaries stood for a polycrystal. The energies were measured hot, and ours are at 0 K. Works of separation are unchecked."], "members": [{"member": "13.4°, Σ73 (1 1 12)[1-10] symmetric tilt boundary", "r²SCAN": 0.966, "PBEsol": 0.999, "RPBE": 0.914}, {"member": "16.1°, Σ51 (1 1 10)[1-10] symmetric tilt boundary", "r²SCAN": 1.097, "PBEsol": 1.131, "RPBE": 1.036}, {"member": "20.1°, Σ33 (118)[1-10] symmetric tilt boundary", "r²SCAN": 1.241, "PBEsol": 1.278, "RPBE": 1.168}, {"member": "26.5°, Σ19 (116)[1-10] symmetric tilt boundary", "r²SCAN": 1.442, "PBEsol": 1.462, "RPBE": 1.345}, {"member": "31.6°, Σ27 (115)[1-10] symmetric tilt boundary", "note": "The grains are distorted even in their middles (an atom's neighbours lie up to 0.16 Å from their places), so the two boundaries interact. ", "r²SCAN": 1.492, "PBEsol": 1.557, "RPBE": 1.379}, {"member": "38.9°, Σ9 (114)[1-10] symmetric tilt boundary", "note": "The grains are distorted even in their middles (an atom's neighbours lie up to 0.16 Å from their places), so the two boundaries interact. ", "r²SCAN": 1.257, "PBEsol": 1.328, "RPBE": 1.159}, {"member": "46.0°, Σ59 (3 3 10)[1-10] symmetric tilt boundary", "note": "The grains are distorted even in their middles (an atom's neighbours lie up to 0.18 Å from their places), so the two boundaries interact. ", "r²SCAN": 1.341, "PBEsol": 1.385, "RPBE": 1.231}, {"member": "50.5°, Σ11 (113)[1-10] symmetric tilt boundary", "r²SCAN": 1.361, "PBEsol": 1.394, "RPBE": 1.264}, {"member": "55.9°, Σ41 (338)[1-10] symmetric tilt boundary", "note": "The grains are distorted even in their middles (an atom's neighbours lie up to 0.21 Å from their places), so the two boundaries interact. ", "r²SCAN": 1.167, "PBEsol": 1.2, "RPBE": 1.088}, {"member": "59.0°, Σ33 (225)[1-10] symmetric tilt boundary", "note": "The grains are distorted even in their middles (an atom's neighbours lie up to 0.20 Å from their places), so the two boundaries interact. ", "r²SCAN": 1.021, "PBEsol": 1.063, "RPBE": 0.956}, {"member": "61.0°, Σ97 (5 5 12)[1-10] symmetric tilt boundary", "note": "The grains are distorted even in their middles (an atom's neighbours lie up to 0.30 Å from their places), so the two boundaries interact. ", "r²SCAN": 0.918, "PBEsol": 0.951, "RPBE": 0.859}, {"member": "70.5°, Σ3 (112)[1-10] symmetric tilt boundary", "r²SCAN": 0.256, "PBEsol": 0.272, "RPBE": 0.241}, {"member": "80.6°, Σ43 (335)[1-10] symmetric tilt boundary", "note": "Few or none of the search's random starts led straight to this form, so a lower one may well exist. A lower candidate was set aside, since its grains had distorted to their middles or its relaxation hadn't ended. The grains are distorted even in their middles (an atom's neighbours lie up to 0.24 Å from their places), so the two boundaries interact. ", "r²SCAN": 0.949, "PBEsol": 0.976, "RPBE": 0.888}, {"member": "83.0°, Σ57 (558)[1-10] symmetric tilt boundary", "note": "The grains are distorted even in their middles (an atom's neighbours lie up to 0.18 Å from their places), so the two boundaries interact. ", "r²SCAN": 1.055, "PBEsol": 1.081, "RPBE": 0.988}, {"member": "86.6°, Σ17 (223)[1-10] symmetric tilt boundary", "note": "The grains are distorted even in their middles (an atom's neighbours lie up to 0.19 Å from their places), so the two boundaries interact. ", "r²SCAN": 1.184, "PBEsol": 1.2, "RPBE": 1.103}, {"member": "89.4°, Σ99 (7 7 10)[1-10] symmetric tilt boundary", "note": "The grains are distorted even in their middles (an atom's neighbours lie up to 0.16 Å from their places), so the two boundaries interact. ", "r²SCAN": 1.294, "PBEsol": 1.317, "RPBE": 1.202}, {"member": "93.4°, Σ17 (334)[1-10] symmetric tilt boundary", "note": "A lower candidate was set aside, since its grains had distorted to their middles or its relaxation hadn't ended. The grains are distorted even in their middles (an atom's neighbours lie up to 0.14 Å from their places), so the two boundaries interact. ", "r²SCAN": 1.397, "PBEsol": 1.426, "RPBE": 1.302}, {"member": "99.4°, Σ43 (556)[1-10] symmetric tilt boundary", "note": "Few or none of the search's random starts led straight to this form, so a lower one may well exist. A lower candidate was set aside, since its grains had distorted to their middles or its relaxation hadn't ended. The grains are distorted even in their middles (an atom's neighbours lie up to 0.19 Å from their places), so the two boundaries interact. ", "r²SCAN": 1.361, "PBEsol": 1.422, "RPBE": 1.252}, {"member": "102.1°, Σ81 (778)[1-10] symmetric tilt boundary", "note": "Few or none of the search's random starts led straight to this form, so a lower one may well exist. A lower candidate was set aside, since its grains had distorted to their middles or its relaxation hadn't ended. The grains are distorted even in their middles (an atom's neighbours lie up to 0.22 Å from their places), so the two boundaries interact. ", "r²SCAN": 1.344, "PBEsol": 1.4, "RPBE": 1.232}, {"member": "109.5°, Σ3 (111)[1-10] symmetric tilt boundary", "note": "Few or none of the search's random starts led straight to this form, so a lower one may well exist. The grains are distorted even in their middles (an atom's neighbours lie up to 0.20 Å from their places), so the two boundaries interact. ", "r²SCAN": 1.348, "PBEsol": 1.406, "RPBE": 1.24}, {"member": "117.6°, Σ67 (776)[1-10] symmetric tilt boundary", "note": "The grains are distorted even in their middles (an atom's neighbours lie up to 0.22 Å from their places), so the two boundaries interact. ", "r²SCAN": 1.45, "PBEsol": 1.488, "RPBE": 1.337}, {"member": "121.0°, Σ33 (554)[1-10] symmetric tilt boundary", "r²SCAN": 1.503, "PBEsol": 1.53, "RPBE": 1.394}, {"member": "124.1°, Σ41 (443)[1-10] symmetric tilt boundary", "note": "The grains are distorted even in their middles (an atom's neighbours lie up to 0.13 Å from their places), so the two boundaries interact. ", "r²SCAN": 1.416, "PBEsol": 1.456, "RPBE": 1.318}, {"member": "129.5°, Σ11 (332)[1-10] symmetric tilt boundary", "r²SCAN": 1.245, "PBEsol": 1.274, "RPBE": 1.163}, {"member": "136.0°, Σ57 (774)[1-10] symmetric tilt boundary", "r²SCAN": 1.483, "PBEsol": 1.51, "RPBE": 1.384}, {"member": "141.1°, Σ9 (221)[1-10] symmetric tilt boundary", "note": "With all its atoms free, the cleaved cell's thin grains or its second boundary changed, and r²SCAN's work of separation was 4.41 J/m². So the half of it around that boundary was held, which can leave the work a few per cent high. The grains are distorted even in their middles (an atom's neighbours lie up to 0.13 Å from their places), so the two boundaries interact. ", "r²SCAN": 1.327, "PBEsol": 1.382, "RPBE": 1.226}, {"member": "145.1°, Σ89 (994)[1-10] symmetric tilt boundary", "note": "The grains are distorted even in their middles (an atom's neighbours lie up to 0.20 Å from their places), so the two boundaries interact. ", "r²SCAN": 1.37, "PBEsol": 1.425, "RPBE": 1.269}, {"member": "148.4°, Σ27 (552)[1-10] symmetric tilt boundary", "note": "The grains are distorted even in their middles (an atom's neighbours lie up to 0.16 Å from their places), so the two boundaries interact. ", "r²SCAN": 1.345, "PBEsol": 1.388, "RPBE": 1.243}, {"member": "153.5°, Σ19 (331)[1-10] symmetric tilt boundary", "note": "The grains are distorted even in their middles (an atom's neighbours lie up to 0.16 Å from their places), so the two boundaries interact. ", "r²SCAN": 1.347, "PBEsol": 1.384, "RPBE": 1.249}, {"member": "157.2°, Σ51 (772)[1-10] symmetric tilt boundary", "note": "The grains are distorted even in their middles (an atom's neighbours lie up to 0.18 Å from their places), so the two boundaries interact. ", "r²SCAN": 1.317, "PBEsol": 1.341, "RPBE": 1.226}, {"member": "159.9°, Σ33 (441)[1-10] symmetric tilt boundary", "note": "The grains are distorted even in their middles (an atom's neighbours lie up to 0.22 Å from their places), so the two boundaries interact. ", "r²SCAN": 1.294, "PBEsol": 1.331, "RPBE": 1.207}, {"member": "162.1°, Σ83 (992)[1-10] symmetric tilt boundary", "note": "The grains are distorted even in their middles (an atom's neighbours lie up to 0.16 Å from their places), so the two boundaries interact. ", "r²SCAN": 1.218, "PBEsol": 1.256, "RPBE": 1.149}], "agreement": {"margin": 0.02, "all methods": {"on_each_member's_sign": {"agree": 32, "disagree": 0}, "on_each_pair's_order": {"agree": 435, "disagree": 0, "too_close_to_tell": 61}}, "PBEsol against r²SCAN": {"on_each_member's_sign": {"agree": 32, "disagree": 0}, "on_each_pair's_order": {"agree": 445, "disagree": 0, "too_close_to_tell": 51}, "mean_difference": 0.0377, "mean_absolute_difference_as_percent_of_the_mean_size": 3.0, "mean_absolute_difference_in_changes_between_members_as_percent_of_their_mean_size": 6.8}, "RPBE against r²SCAN": {"on_each_member's_sign": {"agree": 32, "disagree": 0}, "on_each_pair's_order": {"agree": 445, "disagree": 0, "too_close_to_tell": 51}, "mean_difference": -0.0873, "mean_absolute_difference_as_percent_of_the_mean_size": 7.0, "mean_absolute_difference_in_changes_between_members_as_percent_of_their_mean_size": 10.4}}}, {"quantity": "the work of separation, in J/m²", "methods_and_checks": ["DFT at 0 K in the DFT code, on the lowest form that a search with potentials found, but for any that was set aside. r²SCAN relaxed it, and PBEsol and RPBE are single points, scaled to their own bulk volumes. The parted faces keep the boundary's repeat, with no larger reconstruction, and may keep part of the boundary. This sort missed its lab check, of clean boundaries in metals. The median of three of our higher-energy boundaries stood for a polycrystal. The energies were measured hot, and ours are at 0 K. Works of separation are unchecked."], "members": [{"member": "13.4°, Σ73 (1 1 12)[1-10] symmetric tilt boundary", "r²SCAN": 4.64, "PBEsol": 4.8, "RPBE": 3.98}, {"member": "16.1°, Σ51 (1 1 10)[1-10] symmetric tilt boundary", "r²SCAN": 4.55, "PBEsol": 4.7, "RPBE": 3.89}, {"member": "20.1°, Σ33 (118)[1-10] symmetric tilt boundary", "r²SCAN": 4.47, "PBEsol": 4.61, "RPBE": 3.81}, {"member": "26.5°, Σ19 (116)[1-10] symmetric tilt boundary", "r²SCAN": 4.33, "PBEsol": 4.47, "RPBE": 3.68}, {"member": "31.6°, Σ27 (115)[1-10] symmetric tilt boundary", "note": "The grains are distorted even in their middles (an atom's neighbours lie up to 0.16 Å from their places), so the two boundaries interact. ", "r²SCAN": 4.34, "PBEsol": 4.43, "RPBE": 3.7}, {"member": "38.9°, Σ9 (114)[1-10] symmetric tilt boundary", "note": "The grains are distorted even in their middles (an atom's neighbours lie up to 0.16 Å from their places), so the two boundaries interact. ", "r²SCAN": 4.51, "PBEsol": 4.59, "RPBE": 3.86}, {"member": "46.0°, Σ59 (3 3 10)[1-10] symmetric tilt boundary", "note": "The grains are distorted even in their middles (an atom's neighbours lie up to 0.18 Å from their places), so the two boundaries interact. ", "r²SCAN": 4.49, "PBEsol": 4.6, "RPBE": 3.85}, {"member": "50.5°, Σ11 (113)[1-10] symmetric tilt boundary", "r²SCAN": 4.5, "PBEsol": 4.61, "RPBE": 3.84}, {"member": "55.9°, Σ41 (338)[1-10] symmetric tilt boundary", "note": "The grains are distorted even in their middles (an atom's neighbours lie up to 0.21 Å from their places), so the two boundaries interact. ", "r²SCAN": 4.73, "PBEsol": 4.8, "RPBE": 4.04}, {"member": "59.0°, Σ33 (225)[1-10] symmetric tilt boundary", "note": "The grains are distorted even in their middles (an atom's neighbours lie up to 0.20 Å from their places), so the two boundaries interact. ", "r²SCAN": 4.86, "PBEsol": 4.94, "RPBE": 4.18}, {"member": "61.0°, Σ97 (5 5 12)[1-10] symmetric tilt boundary", "note": "The grains are distorted even in their middles (an atom's neighbours lie up to 0.30 Å from their places), so the two boundaries interact. ", "r²SCAN": 4.99, "PBEsol": 5.06, "RPBE": 4.29}, {"member": "70.5°, Σ3 (112)[1-10] symmetric tilt boundary", "r²SCAN": 5.55, "PBEsol": 5.66, "RPBE": 4.84}, {"member": "80.6°, Σ43 (335)[1-10] symmetric tilt boundary", "note": "Few or none of the search's random starts led straight to this form, so a lower one may well exist. A lower candidate was set aside, since its grains had distorted to their middles or its relaxation hadn't ended. The grains are distorted even in their middles (an atom's neighbours lie up to 0.24 Å from their places), so the two boundaries interact. ", "r²SCAN": 4.96, "PBEsol": 5.05, "RPBE": 4.27}, {"member": "83.0°, Σ57 (558)[1-10] symmetric tilt boundary", "note": "The grains are distorted even in their middles (an atom's neighbours lie up to 0.18 Å from their places), so the two boundaries interact. ", "r²SCAN": 4.84, "PBEsol": 4.91, "RPBE": 4.16}, {"member": "86.6°, Σ17 (223)[1-10] symmetric tilt boundary", "note": "The grains are distorted even in their middles (an atom's neighbours lie up to 0.19 Å from their places), so the two boundaries interact. ", "r²SCAN": 4.73, "PBEsol": 4.81, "RPBE": 4.06}, {"member": "89.4°, Σ99 (7 7 10)[1-10] symmetric tilt boundary", "note": "The grains are distorted even in their middles (an atom's neighbours lie up to 0.16 Å from their places), so the two boundaries interact. ", "r²SCAN": 4.62, "PBEsol": 4.7, "RPBE": 3.96}, {"member": "93.4°, Σ17 (334)[1-10] symmetric tilt boundary", "note": "A lower candidate was set aside, since its grains had distorted to their middles or its relaxation hadn't ended. The grains are distorted even in their middles (an atom's neighbours lie up to 0.14 Å from their places), so the two boundaries interact. ", "r²SCAN": 4.54, "PBEsol": 4.62, "RPBE": 3.87}, {"member": "99.4°, Σ43 (556)[1-10] symmetric tilt boundary", "note": "Few or none of the search's random starts led straight to this form, so a lower one may well exist. A lower candidate was set aside, since its grains had distorted to their middles or its relaxation hadn't ended. The grains are distorted even in their middles (an atom's neighbours lie up to 0.19 Å from their places), so the two boundaries interact. ", "r²SCAN": 4.59, "PBEsol": 4.67, "RPBE": 3.94}, {"member": "102.1°, Σ81 (778)[1-10] symmetric tilt boundary", "note": "Few or none of the search's random starts led straight to this form, so a lower one may well exist. A lower candidate was set aside, since its grains had distorted to their middles or its relaxation hadn't ended. The grains are distorted even in their middles (an atom's neighbours lie up to 0.22 Å from their places), so the two boundaries interact. ", "r²SCAN": 4.59, "PBEsol": 4.66, "RPBE": 3.95}, {"member": "109.5°, Σ3 (111)[1-10] symmetric tilt boundary", "note": "Few or none of the search's random starts led straight to this form, so a lower one may well exist. The grains are distorted even in their middles (an atom's neighbours lie up to 0.20 Å from their places), so the two boundaries interact. ", "r²SCAN": 4.56, "PBEsol": 4.61, "RPBE": 3.91}, {"member": "117.6°, Σ67 (776)[1-10] symmetric tilt boundary", "note": "The grains are distorted even in their middles (an atom's neighbours lie up to 0.22 Å from their places), so the two boundaries interact. ", "r²SCAN": 4.43, "PBEsol": 4.49, "RPBE": 3.79}, {"member": "121.0°, Σ33 (554)[1-10] symmetric tilt boundary", "r²SCAN": 4.36, "PBEsol": 4.42, "RPBE": 3.7}, {"member": "124.1°, Σ41 (443)[1-10] symmetric tilt boundary", "note": "The grains are distorted even in their middles (an atom's neighbours lie up to 0.13 Å from their places), so the two boundaries interact. ", "r²SCAN": 4.41, "PBEsol": 4.48, "RPBE": 3.76}, {"member": "129.5°, Σ11 (332)[1-10] symmetric tilt boundary", "r²SCAN": 4.55, "PBEsol": 4.63, "RPBE": 3.89}, {"member": "136.0°, Σ57 (774)[1-10] symmetric tilt boundary", "r²SCAN": 4.29, "PBEsol": 4.37, "RPBE": 3.65}, {"member": "141.1°, Σ9 (221)[1-10] symmetric tilt boundary", "note": "With all its atoms free, the cleaved cell's thin grains or its second boundary changed, and r²SCAN's work of separation was 4.41 J/m². So the half of it around that boundary was held, which can leave the work a few per cent high. The grains are distorted even in their middles (an atom's neighbours lie up to 0.13 Å from their places), so the two boundaries interact. ", "r²SCAN": 4.42, "PBEsol": 4.48, "RPBE": 3.78}, {"member": "145.1°, Σ89 (994)[1-10] symmetric tilt boundary", "note": "The grains are distorted even in their middles (an atom's neighbours lie up to 0.20 Å from their places), so the two boundaries interact. ", "r²SCAN": 4.34, "PBEsol": 4.38, "RPBE": 3.71}, {"member": "148.4°, Σ27 (552)[1-10] symmetric tilt boundary", "note": "The grains are distorted even in their middles (an atom's neighbours lie up to 0.16 Å from their places), so the two boundaries interact. ", "r²SCAN": 4.34, "PBEsol": 4.38, "RPBE": 3.71}, {"member": "153.5°, Σ19 (331)[1-10] symmetric tilt boundary", "note": "The grains are distorted even in their middles (an atom's neighbours lie up to 0.16 Å from their places), so the two boundaries interact. ", "r²SCAN": 4.28, "PBEsol": 4.33, "RPBE": 3.64}, {"member": "157.2°, Σ51 (772)[1-10] symmetric tilt boundary", "note": "The grains are distorted even in their middles (an atom's neighbours lie up to 0.18 Å from their places), so the two boundaries interact. ", "r²SCAN": 4.27, "PBEsol": 4.32, "RPBE": 3.63}, {"member": "159.9°, Σ33 (441)[1-10] symmetric tilt boundary", "note": "The grains are distorted even in their middles (an atom's neighbours lie up to 0.22 Å from their places), so the two boundaries interact. ", "r²SCAN": 4.25, "PBEsol": 4.29, "RPBE": 3.62}, {"member": "162.1°, Σ83 (992)[1-10] symmetric tilt boundary", "note": "The grains are distorted even in their middles (an atom's neighbours lie up to 0.16 Å from their places), so the two boundaries interact. ", "r²SCAN": 4.28, "PBEsol": 4.33, "RPBE": 3.63}], "agreement": {"margin": 0.04, "all methods": {"on_each_member's_sign": {"agree": 32, "disagree": 0}, "on_each_pair's_order": {"agree": 419, "disagree": 0, "too_close_to_tell": 77}}, "PBEsol against r²SCAN": {"on_each_member's_sign": {"agree": 32, "disagree": 0}, "on_each_pair's_order": {"agree": 424, "disagree": 0, "too_close_to_tell": 72}, "mean_difference": 0.0809, "mean_absolute_difference_as_percent_of_the_mean_size": 1.8, "mean_absolute_difference_in_changes_between_members_as_percent_of_their_mean_size": 12.3}, "RPBE against r²SCAN": {"on_each_member's_sign": {"agree": 32, "disagree": 0}, "on_each_pair's_order": {"agree": 435, "disagree": 0, "too_close_to_tell": 61}, "mean_difference": -0.657, "mean_absolute_difference_as_percent_of_the_mean_size": 14.4, "mean_absolute_difference_in_changes_between_members_as_percent_of_their_mean_size": 8.1}}}, {"quantity": "the excess volume, in Å³/Å²", "methods_and_checks": ["DFT at 0 K in the DFT code, on the lowest form that a search with potentials found, but for any that was set aside. r²SCAN relaxed it, and PBEsol and RPBE are single points, scaled to their own bulk volumes. The parted faces keep the boundary's repeat, with no larger reconstruction, and may keep part of the boundary. This sort missed its lab check, of clean boundaries in metals. The median of three of our higher-energy boundaries stood for a polycrystal. The energies were measured hot, and ours are at 0 K. Works of separation are unchecked."], "members": [{"member": "13.4°, Σ73 (1 1 12)[1-10] symmetric tilt boundary", "r²SCAN": 0.05}, {"member": "16.1°, Σ51 (1 1 10)[1-10] symmetric tilt boundary", "r²SCAN": 0.06}, {"member": "20.1°, Σ33 (118)[1-10] symmetric tilt boundary", "r²SCAN": 0.07}, {"member": "26.5°, Σ19 (116)[1-10] symmetric tilt boundary", "r²SCAN": 0.07}, {"member": "31.6°, Σ27 (115)[1-10] symmetric tilt boundary", "note": "The grains are distorted even in their middles (an atom's neighbours lie up to 0.16 Å from their places), so the two boundaries interact. ", "r²SCAN": 0.28}, {"member": "38.9°, Σ9 (114)[1-10] symmetric tilt boundary", "note": "The grains are distorted even in their middles (an atom's neighbours lie up to 0.16 Å from their places), so the two boundaries interact. ", "r²SCAN": 0.2}, {"member": "46.0°, Σ59 (3 3 10)[1-10] symmetric tilt boundary", "note": "The grains are distorted even in their middles (an atom's neighbours lie up to 0.18 Å from their places), so the two boundaries interact. ", "r²SCAN": 0.2}, {"member": "50.5°, Σ11 (113)[1-10] symmetric tilt boundary", "r²SCAN": 0.24}, {"member": "55.9°, Σ41 (338)[1-10] symmetric tilt boundary", "note": "The grains are distorted even in their middles (an atom's neighbours lie up to 0.21 Å from their places), so the two boundaries interact. ", "r²SCAN": 0.24}, {"member": "59.0°, Σ33 (225)[1-10] symmetric tilt boundary", "note": "The grains are distorted even in their middles (an atom's neighbours lie up to 0.20 Å from their places), so the two boundaries interact. ", "r²SCAN": 0.21}, {"member": "61.0°, Σ97 (5 5 12)[1-10] symmetric tilt boundary", "note": "The grains are distorted even in their middles (an atom's neighbours lie up to 0.30 Å from their places), so the two boundaries interact. ", "r²SCAN": 0.18}, {"member": "70.5°, Σ3 (112)[1-10] symmetric tilt boundary", "r²SCAN": 0.04}, {"member": "80.6°, Σ43 (335)[1-10] symmetric tilt boundary", "note": "Few or none of the search's random starts led straight to this form, so a lower one may well exist. A lower candidate was set aside, since its grains had distorted to their middles or its relaxation hadn't ended. The grains are distorted even in their middles (an atom's neighbours lie up to 0.24 Å from their places), so the two boundaries interact. ", "r²SCAN": 0.07}, {"member": "83.0°, Σ57 (558)[1-10] symmetric tilt boundary", "note": "The grains are distorted even in their middles (an atom's neighbours lie up to 0.18 Å from their places), so the two boundaries interact. ", "r²SCAN": 0.06}, {"member": "86.6°, Σ17 (223)[1-10] symmetric tilt boundary", "note": "The grains are distorted even in their middles (an atom's neighbours lie up to 0.19 Å from their places), so the two boundaries interact. ", "r²SCAN": 0.08}, {"member": "89.4°, Σ99 (7 7 10)[1-10] symmetric tilt boundary", "note": "The grains are distorted even in their middles (an atom's neighbours lie up to 0.16 Å from their places), so the two boundaries interact. ", "r²SCAN": 0.09}, {"member": "93.4°, Σ17 (334)[1-10] symmetric tilt boundary", "note": "A lower candidate was set aside, since its grains had distorted to their middles or its relaxation hadn't ended. The grains are distorted even in their middles (an atom's neighbours lie up to 0.14 Å from their places), so the two boundaries interact. ", "r²SCAN": 0.09}, {"member": "99.4°, Σ43 (556)[1-10] symmetric tilt boundary", "note": "Few or none of the search's random starts led straight to this form, so a lower one may well exist. A lower candidate was set aside, since its grains had distorted to their middles or its relaxation hadn't ended. The grains are distorted even in their middles (an atom's neighbours lie up to 0.19 Å from their places), so the two boundaries interact. ", "r²SCAN": 0.23}, {"member": "102.1°, Σ81 (778)[1-10] symmetric tilt boundary", "note": "Few or none of the search's random starts led straight to this form, so a lower one may well exist. A lower candidate was set aside, since its grains had distorted to their middles or its relaxation hadn't ended. The grains are distorted even in their middles (an atom's neighbours lie up to 0.22 Å from their places), so the two boundaries interact. ", "r²SCAN": 0.2}, {"member": "109.5°, Σ3 (111)[1-10] symmetric tilt boundary", "note": "Few or none of the search's random starts led straight to this form, so a lower one may well exist. The grains are distorted even in their middles (an atom's neighbours lie up to 0.20 Å from their places), so the two boundaries interact. ", "r²SCAN": 0.2}, {"member": "117.6°, Σ67 (776)[1-10] symmetric tilt boundary", "note": "The grains are distorted even in their middles (an atom's neighbours lie up to 0.22 Å from their places), so the two boundaries interact. ", "r²SCAN": 0.17}, {"member": "121.0°, Σ33 (554)[1-10] symmetric tilt boundary", "r²SCAN": 0.12}, {"member": "124.1°, Σ41 (443)[1-10] symmetric tilt boundary", "note": "The grains are distorted even in their middles (an atom's neighbours lie up to 0.13 Å from their places), so the two boundaries interact. ", "r²SCAN": 0.11}, {"member": "129.5°, Σ11 (332)[1-10] symmetric tilt boundary", "r²SCAN": 0.1}, {"member": "136.0°, Σ57 (774)[1-10] symmetric tilt boundary", "r²SCAN": 0.13}, {"member": "141.1°, Σ9 (221)[1-10] symmetric tilt boundary", "note": "With all its atoms free, the cleaved cell's thin grains or its second boundary changed, and r²SCAN's work of separation was 4.41 J/m². So the half of it around that boundary was held, which can leave the work a few per cent high. The grains are distorted even in their middles (an atom's neighbours lie up to 0.13 Å from their places), so the two boundaries interact. ", "r²SCAN": 0.14}, {"member": "145.1°, Σ89 (994)[1-10] symmetric tilt boundary", "note": "The grains are distorted even in their middles (an atom's neighbours lie up to 0.20 Å from their places), so the two boundaries interact. ", "r²SCAN": 0.14}, {"member": "148.4°, Σ27 (552)[1-10] symmetric tilt boundary", "note": "The grains are distorted even in their middles (an atom's neighbours lie up to 0.16 Å from their places), so the two boundaries interact. ", "r²SCAN": 0.14}, {"member": "153.5°, Σ19 (331)[1-10] symmetric tilt boundary", "note": "The grains are distorted even in their middles (an atom's neighbours lie up to 0.16 Å from their places), so the two boundaries interact. ", "r²SCAN": 0.12}, {"member": "157.2°, Σ51 (772)[1-10] symmetric tilt boundary", "note": "The grains are distorted even in their middles (an atom's neighbours lie up to 0.18 Å from their places), so the two boundaries interact. ", "r²SCAN": 0.11}, {"member": "159.9°, Σ33 (441)[1-10] symmetric tilt boundary", "note": "The grains are distorted even in their middles (an atom's neighbours lie up to 0.22 Å from their places), so the two boundaries interact. ", "r²SCAN": 0.1}, {"member": "162.1°, Σ83 (992)[1-10] symmetric tilt boundary", "note": "The grains are distorted even in their middles (an atom's neighbours lie up to 0.16 Å from their places), so the two boundaries interact. ", "r²SCAN": 0.1}]}]}